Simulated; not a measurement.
{"material": "amorphous Nb₀.₉Ta₀.₁O₂.₅ on GaN", "family": "amorphous insulators on GaN and silicon carbide", "design": {"channel": "GaN", "host": "Nb", "guest": "Ta", "share": 0.1, "nitrogen": 0}, "what": "one periodic stack of amorphous Nb₀.₉Ta₀.₁O₂.₅ and GaN(0001), with two interfaces", "formula": "Ga120Nb27Ta3H18N120O84", "method": "Quenched from the melt with the learned potential PET-MAD, and partly relaxed in r²SCAN with the channel's inner planes held. The barriers use this stack's line-up, HSE06 edges for the channel, and dielectric-dependent PBE0 edges for the vibrating glass. The channel is two mirrored halves, whose backs are capped with hydrogen and face each other across a gap.", "check_against_measurements": {"summary": "Barriers for holes were compared with 18 photoemission values from three groups, mostly of simple oxides on GaN. A change of insulator within one group's values was 0.63 eV off, against 1.03 eV for predicting no change, but among the metal oxides alone it was hardly better than predicting no change. Barriers for electrons failed the same check (1.6 eV off, no better than no change), and oxynitrides, the interface's own dipole and the other properties are unchecked.", "properties": {"barrier for holes": {"bar": "missed, with an error in a change of 0.63 eV, where 0.5 was allowed and predicting no change gives 1.03", "least_change_taken_as_resolved": "0.65 eV"}}, "failed": {"barrier for electrons": "an error in a change of 1.63 eV, against a bar of 0.50 and 1.60 for predicting no change"}}, "known_limit": "Against 12 measured cases on GaN and SiC, ten of this method's conduction edges were within about 0.8 eV, as often high as low. MgO's was about 3 eV too low, and that of an oxide of Al and Ti 1.5 eV too high. So a change in the barrier for electrons between insulators was no better than predicting none.", "caveats": ["By our own rule, a cell is partly crystallised if its cations' strongest Bragg peak is over half a perfect crystal's. Glassy ones have 0.15 to 0.4 of it, and some lie between.", "The hybrid's gaps of these glasses can miss those of real films by about 2 eV either way. Silica's is 9.9 eV against a measured 8.9 (Afanas'ev and Stesmans, 2000), and MgO's barriers on GaN are 2.3 eV for holes and 0.1 for electrons, against a measured 1.2 and 2.8 (Supardan and colleagues, 2019)."], "quench_ps": 13.8, "partly_crystallised": false, "strongest_bragg_peak_of_the_cations": 0.368, "barriers_ev": {"electrons": 1.532, "holes": 0.656}, "r2scan_gap_at_one_k_point_ev": 2.227, "largest_force_left_ev_angstrom": 0.402, "structure_from_learned_potential": {"lattice_angstrom": [[9.567, 5.524, 0.0], [-9.567, 5.524, 0.0], [0.0, 0.0, 52.109]], "sites_fractional": [["Ga", 0.9987, 0.5043, 0.5399], ["Ga", 0.1565, 0.8343, 0.5405], ["Ga", 0.9945, 0.9986, 0.5358], ["Ga", 0.1611, 0.3275, 0.5404], ["Ga", 0.3262, 0.6675, 0.5397], ["Ga", 0.3301, 0.1672, 0.5372], ["Ga", 0.4988, 0.4998, 0.5381], ["Ga", 0.6609, 0.8301, 0.5374], ["Ga", 0.4963, 0.9966, 0.5381], ["Ga", 0.663, 0.3346, 0.5373], ["Ga", 0.8291, 0.6692, 0.5392], ["Ga", 0.8296, 0.1669, 0.5318], ["N", 0.1633, 0.6707, 0.527], ["N", 0.3287, 0.9976, 0.5273], ["N", 0.1626, 0.1661, 0.5257], ["N", 0.327, 0.4984, 0.5284], ["N", 0.4937, 0.829, 0.5256], ["N", 0.4969, 0.3334, 0.5249], ["N", 0.6633, 0.666, 0.5254], ["N", 0.8252, 0.9985, 0.525], ["N", 0.6621, 0.1662, 0.5258], ["N", 0.8318, 0.5017, 0.5272], ["N", 0.9944, 0.8315, 0.525], ["N", 0.9983, 0.3354, 0.527], ["Ga", 0.1668, 0.6681, 0.4893], ["Ga", 0.3318, 0.9988, 0.4891], ["Ga", 0.1667, 0.1672, 0.4883], ["Ga", 0.3328, 0.5003, 0.4895], ["Ga", 0.4988, 0.8321, 0.4885], ["Ga", 0.4995, 0.3337, 0.4881], ["Ga", 0.6667, 0.6663, 0.4884], ["Ga", 0.832, 0.9981, 0.4873], ["Ga", 0.6643, 0.1664, 0.4877], ["Ga", 0.8338, 0.5011, 0.4891], ["Ga", 0.9996, 0.8321, 0.4883], ["Ga", 0.0022, 0.3358, 0.4884], ["N", 0.0, 0.5, 0.4763], ["N", 0.1667, 0.8333, 0.4763], ["N", 0.0, 0.0, 0.4763], ["N", 0.1667, 0.3333, 0.4763], ["N", 0.3333, 0.6667, 0.4763], ["N", 0.3333, 0.1667, 0.4763], ["N", 0.5, 0.5, 0.4763], ["N", 0.6667, 0.8333, 0.4763], ["N", 0.5, 0.0, 0.4763], ["N", 0.6667, 0.3333, 0.4763], ["N", 0.8333, 0.6667, 0.4763], ["N", 0.8333, 0.1667, 0.4763], ["Ga", 0.0, 0.5, 0.4388], ["Ga", 0.1667, 0.8333, 0.4388], ["Ga", 0.0, 0.0, 0.4388], ["Ga", 0.1667, 0.3333, 0.4388], ["Ga", 0.3333, 0.6667, 0.4388], ["Ga", 0.3333, 0.1667, 0.4388], ["Ga", 0.5, 0.5, 0.4388], ["Ga", 0.6667, 0.8333, 0.4388], ["Ga", 0.5, 0.0, 0.4388], ["Ga", 0.6667, 0.3333, 0.4388], ["Ga", 0.8333, 0.6667, 0.4388], ["Ga", 0.8333, 0.1667, 0.4388], ["N", 0.1667, 0.6667, 0.4265], ["N", 0.3333, 1.0, 0.4265], ["N", 0.1667, 0.1667, 0.4265], ["N", 0.3333, 0.5, 0.4265], ["N", 0.5, 0.8333, 0.4265], ["N", 0.5, 0.3333, 0.4265], ["N", 0.6667, 0.6667, 0.4265], ["N", 0.8333, 1.0, 0.4265], ["N", 0.6667, 0.1667, 0.4265], ["N", 0.8333, 0.5, 0.4265], ["N", 0.0, 0.8333, 0.4265], ["N", 1.0, 0.3333, 0.4265], ["Ga", 0.1667, 0.6667, 0.3889], ["Ga", 0.3333, 1.0, 0.3889], ["Ga", 0.1667, 0.1667, 0.3889], ["Ga", 0.3333, 0.5, 0.3889], ["Ga", 0.5, 0.8333, 0.3889], ["Ga", 0.5, 0.3333, 0.3889], ["Ga", 0.6667, 0.6667, 0.3889], ["Ga", 0.8333, 1.0, 0.3889], ["Ga", 0.6667, 0.1667, 0.3889], ["Ga", 0.8333, 0.5, 0.3889], ["Ga", 0.0, 0.8333, 0.3889], ["Ga", 1.0, 0.3333, 0.3889], ["N", 0.0, 0.5, 0.3766], ["N", 0.1667, 0.8333, 0.3766], ["N", 0.0, 0.0, 0.3766], ["N", 0.1667, 0.3333, 0.3766], ["N", 0.3333, 0.6667, 0.3766], ["N", 0.3333, 0.1667, 0.3766], ["N", 0.5, 0.5, 0.3766], ["N", 0.6667, 0.8333, 0.3766], ["N", 0.5, 0.0, 0.3766], ["N", 0.6667, 0.3333, 0.3766], ["N", 0.8333, 0.6667, 0.3766], ["N", 0.8333, 0.1667, 0.3766], ["Ga", 0.0, 0.5, 0.3391], ["Ga", 0.1667, 0.8333, 0.3391], ["Ga", 0.0, 0.0, 0.3391], ["Ga", 0.1667, 0.3333, 0.3391], ["Ga", 0.3333, 0.6667, 0.3391], ["Ga", 0.3333, 0.1667, 0.3391], ["Ga", 0.5, 0.5, 0.3391], ["Ga", 0.6667, 0.8333, 0.3391], ["Ga", 0.5, 0.0, 0.3391], ["Ga", 0.6667, 0.3333, 0.3391], ["Ga", 0.8333, 0.6667, 0.3391], ["Ga", 0.8333, 0.1667, 0.3391], ["N", 0.1667, 0.6667, 0.3268], ["N", 0.3333, 1.0, 0.3268], ["N", 0.1667, 0.1667, 0.3268], ["N", 0.3333, 0.5, 0.3268], ["N", 0.5, 0.8333, 0.3268], ["N", 0.5, 0.3333, 0.3268], ["N", 0.6667, 0.6667, 0.3268], ["N", 0.8333, 1.0, 0.3268], ["N", 0.6667, 0.1667, 0.3268], ["N", 0.8333, 0.5, 0.3268], ["N", 0.0, 0.8333, 0.3268], ["N", 1.0, 0.3333, 0.3268], ["H", 0.3333, 1.0, 0.3072], ["H", 0.1667, 0.1667, 0.3072], ["H", 0.3333, 0.5, 0.3072], ["H", 0.5, 0.8333, 0.3072], ["H", 0.6667, 0.6667, 0.3072], ["H", 0.6667, 0.1667, 0.3072], ["H", 0.8333, 0.5, 0.3072], ["H", 0.0, 0.8333, 0.3072], ["H", 1.0, 0.3333, 0.3072], ["Ga", 0.0045, 0.5104, 0.9998], ["Ga", 0.1694, 0.8351, 0.0005], ["Ga", 0.0074, 0.0041, 0.0011], ["Ga", 0.1725, 0.3395, 0.9967], ["Ga", 0.3402, 0.6683, 0.001], ["Ga", 0.3379, 0.1682, 0.9995], ["Ga", 0.501, 0.4969, 0.0017], ["Ga", 0.6695, 0.8401, 0.9998], ["Ga", 0.5013, 0.9999, 0.0015], ["Ga", 0.6674, 0.336, 0.0006], ["Ga", 0.8321, 0.6708, 0.9964], ["Ga", 0.8359, 0.1671, 0.0062], ["N", 0.174, 0.6708, 0.0128], ["N", 0.3354, 0.0017, 0.013], ["N", 0.1728, 0.1744, 0.0112], ["N", 0.3331, 0.4981, 0.0128], ["N", 0.5045, 0.8368, 0.0131], ["N", 0.501, 0.3315, 0.0138], ["N", 0.6669, 0.671, 0.0113], ["N", 0.8396, 0.0026, 0.0139], ["N", 0.6693, 0.168, 0.0125], ["N", 0.8346, 0.5054, 0.0113], ["N", 0.0003, 0.8332, 0.0116], ["N", 0.0035, 0.3385, 0.0104], ["Ga", 0.1684, 0.6679, 0.05], ["Ga", 0.3331, 0.0004, 0.05], ["Ga", 0.1685, 0.1688, 0.0492], ["Ga", 0.333, 0.4992, 0.0498], ["Ga", 0.5006, 0.8334, 0.0502], ["Ga", 0.4995, 0.3326, 0.0504], ["Ga", 0.6673, 0.6673, 0.0492], ["Ga", 0.8339, 0.9986, 0.051], ["Ga", 0.6655, 0.1669, 0.0506], ["Ga", 0.8334, 0.5016, 0.0492], ["Ga", 0.9995, 0.8323, 0.0493], ["Ga", 0.0032, 0.3362, 0.0498], ["N", 0.0, 0.5, 0.0621], ["N", 0.1667, 0.8333, 0.0621], ["N", 0.0, 0.0, 0.0621], ["N", 0.1667, 0.3333, 0.0621], ["N", 0.3333, 0.6667, 0.0621], ["N", 0.3333, 0.1667, 0.0621], ["N", 0.5, 0.5, 0.0621], ["N", 0.6667, 0.8333, 0.0621], ["N", 0.5, 0.0, 0.0621], ["N", 0.6667, 0.3333, 0.0621], ["N", 0.8333, 0.6667, 0.0621], ["N", 0.8333, 0.1667, 0.0621], ["Ga", 0.0, 0.5, 0.0997], ["Ga", 0.1667, 0.8333, 0.0997], ["Ga", 0.0, 0.0, 0.0997], ["Ga", 0.1667, 0.3333, 0.0997], ["Ga", 0.3333, 0.6667, 0.0997], ["Ga", 0.3333, 0.1667, 0.0997], ["Ga", 0.5, 0.5, 0.0997], ["Ga", 0.6667, 0.8333, 0.0997], ["Ga", 0.5, 0.0, 0.0997], ["Ga", 0.6667, 0.3333, 0.0997], ["Ga", 0.8333, 0.6667, 0.0997], ["Ga", 0.8333, 0.1667, 0.0997], ["N", 0.1667, 0.6667, 0.112], ["N", 0.3333, 1.0, 0.112], ["N", 0.1667, 0.1667, 0.112], ["N", 0.3333, 0.5, 0.112], ["N", 0.5, 0.8333, 0.112], ["N", 0.5, 0.3333, 0.112], ["N", 0.6667, 0.6667, 0.112], ["N", 0.8333, 1.0, 0.112], ["N", 0.6667, 0.1667, 0.112], ["N", 0.8333, 0.5, 0.112], ["N", 0.0, 0.8333, 0.112], ["N", 1.0, 0.3333, 0.112], ["Ga", 0.1667, 0.6667, 0.1495], ["Ga", 0.3333, 1.0, 0.1495], ["Ga", 0.1667, 0.1667, 0.1495], ["Ga", 0.3333, 0.5, 0.1495], ["Ga", 0.5, 0.8333, 0.1495], ["Ga", 0.5, 0.3333, 0.1495], ["Ga", 0.6667, 0.6667, 0.1495], ["Ga", 0.8333, 1.0, 0.1495], ["Ga", 0.6667, 0.1667, 0.1495], ["Ga", 0.8333, 0.5, 0.1495], ["Ga", 0.0, 0.8333, 0.1495], ["Ga", 1.0, 0.3333, 0.1495], ["N", 0.0, 0.5, 0.1618], ["N", 0.1667, 0.8333, 0.1618], ["N", 0.0, 0.0, 0.1618], ["N", 0.1667, 0.3333, 0.1618], ["N", 0.3333, 0.6667, 0.1618], ["N", 0.3333, 0.1667, 0.1618], ["N", 0.5, 0.5, 0.1618], ["N", 0.6667, 0.8333, 0.1618], ["N", 0.5, 0.0, 0.1618], ["N", 0.6667, 0.3333, 0.1618], ["N", 0.8333, 0.6667, 0.1618], ["N", 0.8333, 0.1667, 0.1618], ["Ga", 0.0, 0.5, 0.1994], ["Ga", 0.1667, 0.8333, 0.1994], ["Ga", 0.0, 0.0, 0.1994], ["Ga", 0.1667, 0.3333, 0.1994], ["Ga", 0.3333, 0.6667, 0.1994], ["Ga", 0.3333, 0.1667, 0.1994], ["Ga", 0.5, 0.5, 0.1994], ["Ga", 0.6667, 0.8333, 0.1994], ["Ga", 0.5, 0.0, 0.1994], ["Ga", 0.6667, 0.3333, 0.1994], ["Ga", 0.8333, 0.6667, 0.1994], ["Ga", 0.8333, 0.1667, 0.1994], ["N", 0.1667, 0.6667, 0.2116], ["N", 0.3333, 1.0, 0.2116], ["N", 0.1667, 0.1667, 0.2116], ["N", 0.3333, 0.5, 0.2116], ["N", 0.5, 0.8333, 0.2116], ["N", 0.5, 0.3333, 0.2116], ["N", 0.6667, 0.6667, 0.2116], ["N", 0.8333, 1.0, 0.2116], ["N", 0.6667, 0.1667, 0.2116], ["N", 0.8333, 0.5, 0.2116], ["N", 0.0, 0.8333, 0.2116], ["N", 1.0, 0.3333, 0.2116], ["H", 0.3333, 1.0, 0.2312], ["H", 0.1667, 0.1667, 0.2312], ["H", 0.3333, 0.5, 0.2312], ["H", 0.5, 0.8333, 0.2312], ["H", 0.6667, 0.6667, 0.2312], ["H", 0.6667, 0.1667, 0.2312], ["H", 0.8333, 0.5, 0.2312], ["H", 0.0, 0.8333, 0.2312], ["H", 1.0, 0.3333, 0.2312], ["Nb", 0.8754, 0.3052, 0.6448], ["O", 0.9513, 0.979, 0.5695], ["O", 0.7135, 0.8406, 0.859], ["O", 0.1301, 0.2904, 0.575], ["O", 0.5215, 0.559, 0.8817], ["Nb", 0.4671, 0.3747, 0.6501], ["Nb", 0.5183, 0.3214, 0.9407], ["O", 0.8109, 0.6893, 0.9623], ["O", 0.3463, 0.3112, 0.8057], ["O", 0.6102, 0.4812, 0.6172], ["O", 0.848, 0.8886, 0.921], ["O", 0.9925, 0.7223, 0.7192], ["Ta", 0.8286, 0.7151, 0.7929], ["O", 0.4654, 0.1486, 0.9231], ["O", 0.3363, 0.3237, 0.618], ["O", 0.2875, 0.4995, 0.8004], ["Ta", 0.0942, 0.8418, 0.7463], ["O", 0.2141, 0.1988, 0.7158], ["O", 0.6747, 0.4732, 0.9256], ["O", 0.4864, 0.1934, 0.6191], ["O", 0.4702, 0.4439, 0.7574], ["O", 0.2376, 0.7444, 0.6239], ["O", 0.817, 0.7904, 0.6158], ["O", 0.4771, 0.4495, 0.9672], ["O", 0.1753, 0.7311, 0.7558], ["Nb", 0.1475, 0.2632, 0.6097], ["O", 0.1654, 0.1941, 0.7666], ["O", 0.2171, 0.4525, 0.7505], ["O", 0.9125, 0.1987, 0.9376], ["O", 0.382, 0.9703, 0.6517], ["O", 0.1773, 0.9473, 0.6807], ["Nb", 0.1022, 0.6796, 0.937], ["Nb", 0.6945, 0.6787, 0.8578], ["Nb", 0.499, 0.3111, 0.5915], ["O", 0.7554, 0.5674, 0.7676], ["Nb", 0.6454, 0.2961, 0.6963], ["O", 0.6171, 0.3402, 0.6618], ["Nb", 0.3388, 0.4181, 0.8851], ["O", 0.7744, 0.4853, 0.7116], ["O", 0.2728, 0.4918, 0.859], ["Nb", 0.8611, 0.0088, 0.9456], ["O", 0.3211, 0.6897, 0.5763], ["Nb", 0.9858, 0.5757, 0.6986], ["O", 0.0158, 0.8277, 0.7799], ["O", 0.883, 0.39, 0.6804], ["Nb", 0.3596, 0.9918, 0.9456], ["O", 0.005, 0.0318, 0.9663], ["O", 0.4886, 0.9861, 0.9659], ["Nb", 0.6426, 0.5173, 0.7363], ["Nb", 0.1793, 0.8392, 0.6506], ["Nb", 0.7762, 0.676, 0.9248], ["O", 0.7067, 0.2039, 0.7208], ["Nb", 0.0907, 0.3648, 0.9281], ["O", 0.6324, 0.8013, 0.5728], ["Nb", 0.4211, 0.5563, 0.9433], ["O", 0.5613, 0.9442, 0.6218], ["O", 0.5219, 0.337, 0.7146], ["O", 0.6402, 0.3159, 0.5723], ["O", 0.1103, 0.843, 0.5748], ["O", 0.709, 0.9257, 0.9675], ["Nb", 0.3014, 0.1056, 0.6993], ["O", 0.925, 0.1866, 0.7552], ["Nb", 0.9856, 0.8799, 0.5941], ["O", 0.6594, 0.6648, 0.7233], ["Nb", 0.8935, 0.2709, 0.7279], ["O", 0.0318, 0.5661, 0.9664], ["Nb", 0.356, 0.4468, 0.8295], ["O", 0.2519, 0.9947, 0.7329], ["O", 0.1811, 0.3748, 0.961], ["O", 0.9798, 0.1994, 0.7076], ["O", 0.0884, 0.8766, 0.6267], ["O", 0.281, 0.8297, 0.9237], ["O", 0.3877, 0.6627, 0.9674], ["O", 0.6952, 0.1516, 0.6652], ["O", 0.9764, 0.4852, 0.6288], ["O", 0.8212, 0.694, 0.5741], ["O", 0.8121, 0.6771, 0.8292], ["O", 0.185, 0.8496, 0.9651], ["O", 0.744, 0.2308, 0.6197], ["O", 0.0045, 0.2506, 0.636], ["O", 0.3302, 0.2242, 0.6693], ["O", 0.4854, 0.5197, 0.665], ["O", 0.3964, 0.3759, 0.9229], ["O", 0.521, 0.6844, 0.6131], ["O", 0.0274, 0.5203, 0.5744], ["Nb", 0.5606, 0.0934, 0.639], ["O", 0.5174, 0.9732, 0.5723], ["O", 0.5972, 0.6752, 0.9315], ["Nb", 0.4946, 0.8229, 0.5928], ["O", 0.7925, 0.6748, 0.8889], ["O", 0.2937, 0.5359, 0.918], ["O", 0.4724, 0.1133, 0.6957], ["O", 0.9791, 0.7213, 0.9241], ["O", 0.5268, 0.4948, 0.573], ["Nb", 0.2435, 0.6261, 0.7371], ["Nb", 0.6564, 0.6505, 0.5994], ["O", 0.0513, 0.5075, 0.9186], ["O", 0.1775, 0.6289, 0.7022], ["O", 0.4192, 0.7349, 0.7359], ["Nb", 0.1295, 0.5762, 0.6053], ["O", 0.7446, 0.8085, 0.7879], ["O", 0.1325, 0.2868, 0.902], ["O", 0.9867, 0.4639, 0.7308], ["O", 0.3443, 0.1448, 0.9643], ["O", 0.2056, 0.4724, 0.6137], ["O", 0.3447, 0.3089, 0.8598], ["O", 0.0347, 0.6755, 0.6668], ["Nb", 0.0535, 0.1303, 0.7365], ["O", 0.5386, 0.5748, 0.8312], ["Ta", 0.3032, 0.3804, 0.7744], ["O", 0.9835, 0.9443, 0.7372], ["O", 0.6336, 0.3147, 0.9667], ["O", 0.0708, 0.0738, 0.6105], ["O", 0.3432, 0.1942, 0.5721]]}, "structure_after_r2scan": {"lattice_angstrom": [[9.567, 5.524, 0.0], [-9.567, 5.524, 0.0], [0.0, 0.0, 52.109]], "sites_fractional": [["Ga", 0.0008, 0.5023, 0.5393], ["Ga", 0.1575, 0.8315, 0.5402], ["Ga", 0.9953, 0.9967, 0.5368], ["Ga", 0.1627, 0.3257, 0.5402], ["Ga", 0.329, 0.6645, 0.5388], ["Ga", 0.3317, 0.1664, 0.5382], ["Ga", 0.4996, 0.498, 0.5387], ["Ga", 0.6584, 0.8266, 0.5391], ["Ga", 0.4951, 0.992, 0.5393], ["Ga", 0.6642, 0.3329, 0.538], ["Ga", 0.8299, 0.6684, 0.5396], ["Ga", 0.8305, 0.1648, 0.5328], ["N", 0.1644, 0.6689, 0.5264], ["N", 0.3298, 0.9969, 0.5276], ["N", 0.1639, 0.1633, 0.5258], ["N", 0.3284, 0.4946, 0.5275], ["N", 0.4956, 0.8286, 0.5254], ["N", 0.4984, 0.3319, 0.5253], ["N", 0.6635, 0.6647, 0.5257], ["N", 0.8253, 0.9957, 0.5258], ["N", 0.662, 0.1634, 0.5265], ["N", 0.8326, 0.5002, 0.5273], ["N", 0.995, 0.8304, 0.5252], ["N", 0.9992, 0.3325, 0.5266], ["Ga", 0.167, 0.6681, 0.4892], ["Ga", 0.3321, 0.999, 0.4895], ["Ga", 0.1669, 0.1667, 0.4887], ["Ga", 0.3331, 0.4995, 0.4895], ["Ga", 0.4994, 0.8324, 0.4887], ["Ga", 0.4995, 0.3336, 0.4885], ["Ga", 0.6666, 0.6663, 0.4889], ["Ga", 0.8318, 0.9975, 0.4881], ["Ga", 0.6641, 0.166, 0.4883], ["Ga", 0.8337, 0.5011, 0.4894], ["Ga", 0.9996, 0.8321, 0.4886], ["Ga", 0.002, 0.3352, 0.4885], ["N", 0.0, 0.5, 0.4763], ["N", 0.1667, 0.8333, 0.4763], ["N", 0.0, 0.0, 0.4763], ["N", 0.1667, 0.3333, 0.4763], ["N", 0.3333, 0.6667, 0.4763], ["N", 0.3333, 0.1667, 0.4763], ["N", 0.5, 0.5, 0.4763], ["N", 0.6667, 0.8333, 0.4763], ["N", 0.5, 0.0, 0.4763], ["N", 0.6667, 0.3333, 0.4763], ["N", 0.8333, 0.6667, 0.4763], ["N", 0.8333, 0.1667, 0.4763], ["Ga", 0.0, 0.5, 0.4388], ["Ga", 0.1667, 0.8333, 0.4388], ["Ga", 0.0, 0.0, 0.4388], ["Ga", 0.1667, 0.3333, 0.4388], ["Ga", 0.3333, 0.6667, 0.4388], ["Ga", 0.3333, 0.1667, 0.4388], ["Ga", 0.5, 0.5, 0.4388], ["Ga", 0.6667, 0.8333, 0.4388], ["Ga", 0.5, 0.0, 0.4388], ["Ga", 0.6667, 0.3333, 0.4388], ["Ga", 0.8333, 0.6667, 0.4388], ["Ga", 0.8333, 0.1667, 0.4388], ["N", 0.1667, 0.6667, 0.4265], ["N", 0.3333, 1.0, 0.4265], ["N", 0.1667, 0.1667, 0.4265], ["N", 0.3333, 0.5, 0.4265], ["N", 0.5, 0.8333, 0.4265], ["N", 0.5, 0.3333, 0.4265], ["N", 0.6667, 0.6667, 0.4265], ["N", 0.8333, 1.0, 0.4265], ["N", 0.6667, 0.1667, 0.4265], ["N", 0.8333, 0.5, 0.4265], ["N", 0.0, 0.8333, 0.4265], ["N", 1.0, 0.3333, 0.4265], ["Ga", 0.1667, 0.6667, 0.3889], ["Ga", 0.3333, 1.0, 0.3889], ["Ga", 0.1667, 0.1667, 0.3889], ["Ga", 0.3333, 0.5, 0.3889], ["Ga", 0.5, 0.8333, 0.3889], ["Ga", 0.5, 0.3333, 0.3889], ["Ga", 0.6667, 0.6667, 0.3889], ["Ga", 0.8333, 1.0, 0.3889], ["Ga", 0.6667, 0.1667, 0.3889], ["Ga", 0.8333, 0.5, 0.3889], ["Ga", 0.0, 0.8333, 0.3889], ["Ga", 1.0, 0.3333, 0.3889], ["N", 0.0, 0.5, 0.3766], ["N", 0.1667, 0.8333, 0.3766], ["N", 0.0, 0.0, 0.3766], ["N", 0.1667, 0.3333, 0.3766], ["N", 0.3333, 0.6667, 0.3766], ["N", 0.3333, 0.1667, 0.3766], ["N", 0.5, 0.5, 0.3766], ["N", 0.6667, 0.8333, 0.3766], ["N", 0.5, 0.0, 0.3766], ["N", 0.6667, 0.3333, 0.3766], ["N", 0.8333, 0.6667, 0.3766], ["N", 0.8333, 0.1667, 0.3766], ["Ga", 0.0, 0.5, 0.3391], ["Ga", 0.1667, 0.8333, 0.3391], ["Ga", 0.0, 0.0, 0.3391], ["Ga", 0.1667, 0.3333, 0.3391], ["Ga", 0.3333, 0.6667, 0.3391], ["Ga", 0.3333, 0.1667, 0.3391], ["Ga", 0.5, 0.5, 0.3391], ["Ga", 0.6667, 0.8333, 0.3391], ["Ga", 0.5, 0.0, 0.3391], ["Ga", 0.6667, 0.3333, 0.3391], ["Ga", 0.8333, 0.6667, 0.3391], ["Ga", 0.8333, 0.1667, 0.3391], ["N", 0.1667, 0.6667, 0.3268], ["N", 0.3333, 1.0, 0.3268], ["N", 0.1667, 0.1667, 0.3268], ["N", 0.3333, 0.5, 0.3268], ["N", 0.5, 0.8333, 0.3268], ["N", 0.5, 0.3333, 0.3268], ["N", 0.6667, 0.6667, 0.3268], ["N", 0.8333, 1.0, 0.3268], ["N", 0.6667, 0.1667, 0.3268], ["N", 0.8333, 0.5, 0.3268], ["N", 0.0, 0.8333, 0.3268], ["N", 1.0, 0.3333, 0.3268], ["H", 0.3333, 1.0, 0.3072], ["H", 0.1667, 0.1667, 0.3072], ["H", 0.3333, 0.5, 0.3072], ["H", 0.5, 0.8333, 0.3072], ["H", 0.6667, 0.6667, 0.3072], ["H", 0.6667, 0.1667, 0.3072], ["H", 0.8333, 0.5, 0.3072], ["H", 0.0, 0.8333, 0.3072], ["H", 1.0, 0.3333, 0.3072], ["Ga", 0.0059, 0.5102, 0.9994], ["Ga", 0.1698, 0.8349, 1.0], ["Ga", 0.0075, 0.0038, 0.0011], ["Ga", 0.1737, 0.3394, 0.9963], ["Ga", 0.3408, 0.6682, 0.0008], ["Ga", 0.3381, 0.1674, 0.9991], ["Ga", 0.5015, 0.496, 0.0015], ["Ga", 0.67, 0.84, 0.9998], ["Ga", 0.5014, 0.9993, 0.0011], ["Ga", 0.6685, 0.3359, 0.0004], ["Ga", 0.8329, 0.6705, 0.9961], ["Ga", 0.8364, 0.1669, 0.0057], ["N", 0.1747, 0.6711, 0.0126], ["N", 0.3357, 0.0012, 0.0128], ["N", 0.1735, 0.1742, 0.0111], ["N", 0.3339, 0.4978, 0.0127], ["N", 0.5052, 0.8368, 0.0131], ["N", 0.5018, 0.3307, 0.0136], ["N", 0.6676, 0.6706, 0.0112], ["N", 0.8401, 0.0025, 0.0138], ["N", 0.6695, 0.1676, 0.0124], ["N", 0.8361, 0.5054, 0.0111], ["N", 0.001, 0.833, 0.0115], ["N", 0.0046, 0.3381, 0.0103], ["Ga", 0.1685, 0.6681, 0.0497], ["Ga", 0.333, 0.0002, 0.0498], ["Ga", 0.1687, 0.169, 0.049], ["Ga", 0.333, 0.4992, 0.0497], ["Ga", 0.5006, 0.8334, 0.0501], ["Ga", 0.4994, 0.3324, 0.0502], ["Ga", 0.6674, 0.6673, 0.0491], ["Ga", 0.8339, 0.9986, 0.0509], ["Ga", 0.6654, 0.1668, 0.0504], ["Ga", 0.8337, 0.5018, 0.0489], ["Ga", 0.9995, 0.8322, 0.0492], ["Ga", 0.0033, 0.3362, 0.0495], ["N", 0.0, 0.5, 0.0621], ["N", 0.1667, 0.8333, 0.0621], ["N", 0.0, 0.0, 0.0621], ["N", 0.1667, 0.3333, 0.0621], ["N", 0.3333, 0.6667, 0.0621], ["N", 0.3333, 0.1667, 0.0621], ["N", 0.5, 0.5, 0.0621], ["N", 0.6667, 0.8333, 0.0621], ["N", 0.5, 0.0, 0.0621], ["N", 0.6667, 0.3333, 0.0621], ["N", 0.8333, 0.6667, 0.0621], ["N", 0.8333, 0.1667, 0.0621], ["Ga", 0.0, 0.5, 0.0997], ["Ga", 0.1667, 0.8333, 0.0997], ["Ga", 0.0, 0.0, 0.0997], ["Ga", 0.1667, 0.3333, 0.0997], ["Ga", 0.3333, 0.6667, 0.0997], ["Ga", 0.3333, 0.1667, 0.0997], ["Ga", 0.5, 0.5, 0.0997], ["Ga", 0.6667, 0.8333, 0.0997], ["Ga", 0.5, 0.0, 0.0997], ["Ga", 0.6667, 0.3333, 0.0997], ["Ga", 0.8333, 0.6667, 0.0997], ["Ga", 0.8333, 0.1667, 0.0997], ["N", 0.1667, 0.6667, 0.112], ["N", 0.3333, 1.0, 0.112], ["N", 0.1667, 0.1667, 0.112], ["N", 0.3333, 0.5, 0.112], ["N", 0.5, 0.8333, 0.112], ["N", 0.5, 0.3333, 0.112], ["N", 0.6667, 0.6667, 0.112], ["N", 0.8333, 1.0, 0.112], ["N", 0.6667, 0.1667, 0.112], ["N", 0.8333, 0.5, 0.112], ["N", 0.0, 0.8333, 0.112], ["N", 1.0, 0.3333, 0.112], ["Ga", 0.1667, 0.6667, 0.1495], ["Ga", 0.3333, 1.0, 0.1495], ["Ga", 0.1667, 0.1667, 0.1495], ["Ga", 0.3333, 0.5, 0.1495], ["Ga", 0.5, 0.8333, 0.1495], ["Ga", 0.5, 0.3333, 0.1495], ["Ga", 0.6667, 0.6667, 0.1495], ["Ga", 0.8333, 1.0, 0.1495], ["Ga", 0.6667, 0.1667, 0.1495], ["Ga", 0.8333, 0.5, 0.1495], ["Ga", 0.0, 0.8333, 0.1495], ["Ga", 1.0, 0.3333, 0.1495], ["N", 0.0, 0.5, 0.1618], ["N", 0.1667, 0.8333, 0.1618], ["N", 0.0, 0.0, 0.1618], ["N", 0.1667, 0.3333, 0.1618], ["N", 0.3333, 0.6667, 0.1618], ["N", 0.3333, 0.1667, 0.1618], ["N", 0.5, 0.5, 0.1618], ["N", 0.6667, 0.8333, 0.1618], ["N", 0.5, 0.0, 0.1618], ["N", 0.6667, 0.3333, 0.1618], ["N", 0.8333, 0.6667, 0.1618], ["N", 0.8333, 0.1667, 0.1618], ["Ga", 0.0, 0.5, 0.1994], ["Ga", 0.1667, 0.8333, 0.1994], ["Ga", 0.0, 0.0, 0.1994], ["Ga", 0.1667, 0.3333, 0.1994], ["Ga", 0.3333, 0.6667, 0.1994], ["Ga", 0.3333, 0.1667, 0.1994], ["Ga", 0.5, 0.5, 0.1994], ["Ga", 0.6667, 0.8333, 0.1994], ["Ga", 0.5, 0.0, 0.1994], ["Ga", 0.6667, 0.3333, 0.1994], ["Ga", 0.8333, 0.6667, 0.1994], ["Ga", 0.8333, 0.1667, 0.1994], ["N", 0.1667, 0.6667, 0.2116], ["N", 0.3333, 1.0, 0.2116], ["N", 0.1667, 0.1667, 0.2116], ["N", 0.3333, 0.5, 0.2116], ["N", 0.5, 0.8333, 0.2116], ["N", 0.5, 0.3333, 0.2116], ["N", 0.6667, 0.6667, 0.2116], ["N", 0.8333, 1.0, 0.2116], ["N", 0.6667, 0.1667, 0.2116], ["N", 0.8333, 0.5, 0.2116], ["N", 0.0, 0.8333, 0.2116], ["N", 1.0, 0.3333, 0.2116], ["H", 0.3333, 1.0, 0.2312], ["H", 0.1667, 0.1667, 0.2312], ["H", 0.3333, 0.5, 0.2312], ["H", 0.5, 0.8333, 0.2312], ["H", 0.6667, 0.6667, 0.2312], ["H", 0.6667, 0.1667, 0.2312], ["H", 0.8333, 0.5, 0.2312], ["H", 0.0, 0.8333, 0.2312], ["H", 1.0, 0.3333, 0.2312], ["Nb", 0.8931, 0.3131, 0.6416], ["O", 0.9592, 0.9764, 0.5707], ["O", 0.7249, 0.8379, 0.8558], ["O", 0.1349, 0.2783, 0.5744], ["O", 0.5282, 0.5699, 0.8813], ["Nb", 0.4943, 0.3955, 0.651], ["Nb", 0.5193, 0.3181, 0.9408], ["O", 0.8119, 0.6851, 0.962], ["O", 0.3428, 0.2831, 0.8092], ["O", 0.6145, 0.4886, 0.6171], ["O", 0.8486, 0.8841, 0.9207], ["O", 0.0212, 0.705, 0.7206], ["Ta", 0.8601, 0.7163, 0.7909], ["O", 0.4659, 0.146, 0.9231], ["O", 0.346, 0.3244, 0.62], ["O", 0.3184, 0.4887, 0.7983], ["Ta", 0.1367, 0.8317, 0.7455], ["O", 0.2503, 0.2, 0.7195], ["O", 0.6734, 0.4687, 0.9248], ["O", 0.4954, 0.1989, 0.6217], ["O", 0.4818, 0.3937, 0.759], ["O", 0.2926, 0.7562, 0.6149], ["O", 0.8178, 0.795, 0.6154], ["O", 0.4779, 0.4467, 0.9673], ["O", 0.2127, 0.7171, 0.7551], ["Nb", 0.159, 0.2546, 0.6089], ["O", 0.1817, 0.1534, 0.7698], ["O", 0.2087, 0.3951, 0.7524], ["O", 0.9164, 0.1943, 0.9376], ["O", 0.3686, 0.9466, 0.6483], ["O", 0.1913, 0.9731, 0.681], ["Nb", 0.1054, 0.6729, 0.9362], ["Nb", 0.7091, 0.6775, 0.8561], ["Nb", 0.5068, 0.3159, 0.5929], ["O", 0.7703, 0.562, 0.7673], ["Nb", 0.6862, 0.2839, 0.6925], ["O", 0.6486, 0.3661, 0.6628], ["Nb", 0.3528, 0.4224, 0.8856], ["O", 0.793, 0.4618, 0.7124], ["O", 0.2757, 0.4782, 0.8573], ["Nb", 0.8619, 0.0041, 0.9455], ["O", 0.3228, 0.6706, 0.5737], ["Nb", 0.0148, 0.5557, 0.701], ["O", 0.0505, 0.8118, 0.7784], ["O", 0.9081, 0.391, 0.6791], ["Nb", 0.3582, 0.9882, 0.9452], ["O", 0.0052, 0.0269, 0.9662], ["O", 0.488, 0.9846, 0.9657], ["Nb", 0.6531, 0.4761, 0.7371], ["Nb", 0.1811, 0.8521, 0.6551], ["Nb", 0.7765, 0.6718, 0.9244], ["O", 0.7311, 0.1793, 0.718], ["Nb", 0.092, 0.361, 0.9276], ["O", 0.6224, 0.7931, 0.5736], ["Nb", 0.4205, 0.554, 0.9438], ["O", 0.5725, 0.9624, 0.6234], ["O", 0.5389, 0.2843, 0.7156], ["O", 0.6451, 0.319, 0.5731], ["O", 0.1115, 0.8323, 0.5745], ["O", 0.7094, 0.9223, 0.9673], ["Nb", 0.3462, 0.1279, 0.7007], ["O", 0.9328, 0.144, 0.7569], ["Nb", 0.9923, 0.8731, 0.595], ["O", 0.6402, 0.6024, 0.7214], ["Nb", 0.9093, 0.2426, 0.7308], ["O", 0.0374, 0.558, 0.9657], ["Nb", 0.3662, 0.4362, 0.8299], ["O", 0.2919, 0.9834, 0.7297], ["O", 0.1869, 0.3744, 0.9606], ["O", 0.0098, 0.1922, 0.71], ["O", 0.0755, 0.8355, 0.6271], ["O", 0.2818, 0.827, 0.9233], ["O", 0.3891, 0.6637, 0.9674], ["O", 0.7267, 0.1657, 0.6645], ["O", 0.0021, 0.4967, 0.628], ["O", 0.8211, 0.6908, 0.5743], ["O", 0.8292, 0.6827, 0.8275], ["O", 0.1843, 0.8467, 0.9647], ["O", 0.7488, 0.2415, 0.6199], ["O", 0.0104, 0.2435, 0.6318], ["O", 0.3628, 0.2459, 0.6723], ["O", 0.5082, 0.5401, 0.665], ["O", 0.3984, 0.3745, 0.9228], ["O", 0.5225, 0.6933, 0.6147], ["O", 0.0301, 0.5054, 0.5735], ["Nb", 0.5602, 0.0983, 0.6427], ["O", 0.5006, 0.9615, 0.5735], ["O", 0.5969, 0.6688, 0.9314], ["Nb", 0.4712, 0.8192, 0.5971], ["O", 0.7986, 0.6727, 0.8885], ["O", 0.2972, 0.5358, 0.9179], ["O", 0.5025, 0.1118, 0.6821], ["O", 0.9785, 0.7109, 0.924], ["O", 0.5259, 0.4927, 0.5736], ["Nb", 0.2555, 0.5806, 0.7402], ["Nb", 0.6561, 0.6624, 0.5986], ["O", 0.0523, 0.5025, 0.9173], ["O", 0.1982, 0.585, 0.7051], ["O", 0.4323, 0.6674, 0.7404], ["Nb", 0.1497, 0.5772, 0.6021], ["O", 0.7943, 0.8234, 0.7834], ["O", 0.1371, 0.2869, 0.9017], ["O", 0.9967, 0.4378, 0.7336], ["O", 0.3444, 0.1429, 0.964], ["O", 0.2143, 0.4657, 0.6112], ["O", 0.3682, 0.3114, 0.8621], ["O", 0.0887, 0.6763, 0.6712], ["Nb", 0.079, 0.1129, 0.7389], ["O", 0.5513, 0.5598, 0.8315], ["Ta", 0.3176, 0.3444, 0.7758], ["O", 0.0215, 0.9311, 0.7355], ["O", 0.6368, 0.3131, 0.9664], ["O", 0.0969, 0.0652, 0.6108], ["O", 0.3517, 0.1982, 0.5731]]}, "definitions": "The barrier for holes is the channel's valence edge less the insulator's, and that for electrons is the insulator's conduction edge less the channel's. By our own rule, the glass's valence edge passes over one filled level for every 20 anions, which in oxides usually puts it 0.2 to 0.7 eV under the highest, and with nitrogen can put it further. Its conduction edge passes over up to as many empty levels that are spread over fewer than ten atoms.", "run_times": ["r²SCAN and HSE06 on the channel's crystal (4 atoms): 11 s on 16 vCPUs (Intel Xeon).", "melt, quench and vibrations of the glass with PET-MAD, 6 runs (98 atoms): 1,240 to 1,916 s each on 4 vCPUs (AMD EPYC, Intel Xeon).", "r²SCAN relaxation of the glass in the DFT code, 6 runs (98 atoms): 309 to 720 s each on 16 vCPUs (AMD EPYC, Intel Xeon).", "levels of the glass in the DFT code, once with HSE06 and twice with dielectric-dependent PBE0, 6 runs (98 atoms): 319 to 548 s each on 16 vCPUs (AMD EPYC, Intel Xeon).", "melt and quench of the insulator on the channel with PET-MAD, 10 runs (282 atoms): 625 to 2,022 s each on 16 vCPUs (AMD EPYC, Intel Xeon).", "r²SCAN relaxation of the stack in the DFT code, 10 runs (372 atoms): 559 to 1,070 s each on 16 vCPUs (AMD EPYC, Intel Xeon)."]}